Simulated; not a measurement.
{"formula": "BaCuVTe3", "space_group": "Cmcm", "property": "orbital make-up of the electronic states", "method": {"name": "r²SCAN+rVV10, with Löwdin's projections of the states", "program": "our DFT code", "known_error": "In our tests on 61 crystals, our DFT code and VASP agreed within 0.05 eV on a centre and 1 point on a share nine times in ten, but another choice of orbitals often changes a share by 10 to 60% of itself, and typically moves a centre by 0.1 eV, or by 0.3 for an early metal's d and 0.7 for a metal's p."}, "notes": ["Our DFT code projects the states on free atoms' orbitals, made orthogonal by Löwdin's method, and our own script averages over energy, so counts and shares are approximate.", "A shell's centre is the mean energy of the middle 80% of its filled states, over all its element's atoms, and its marks are the means around their 10% and 90% points. Its count includes its share of the bonds, so a formally empty shell has one too.", "Energies are from the Fermi level, and states are counted down to −12 eV, or −17 for Ba 5p, V 3d, Te 5s and Te 5p. A shell may have gaps between its marks, so its centre is a mean and needn't be a level. Weight in a distant band can pull a mark far out, and the centre too.", "Densities of states are of both spins, and are converged to about 5%, except beside narrow peaks and in dips. Those at the Fermi level are averaged over about 0.1 eV, so beside a steep edge they take in its tail.", "The rest of the states lies in shells that aren't named, such as most elements' outer s, or in no orbital, as between the atoms. Most metals' empty p shells aren't projected on, so their neighbours' counts and shares take in part of that weight.", "The empty d shell of Ba is projected on for the shares, and not for the counts.", "The d shell of Ba is wide enough to take in part of the neighbours' states, so its weight at the Fermi level can be too high.", "These states are calculated without spin–orbit coupling, which would split Ba 5p and Te 5p.", "The remaining notes are on the crystal's structure and ground state.", "r²SCAN+rVV10 can give a metal moments that are too large, or that the real one lacks, and can choose the wrong order."], "caution": "The crystal's structure or ground state is in some doubt; see the notes after the results.", "structure": {"cell": {"a": 4.237, "b": 14.623, "c": 10.658}, "sites": [["Ba", "4c", 0, 0.2422, 0.25], ["Cu", "4c", 0, 0.5342, 0.25], ["V", "4a", 0, 0, 0], ["Te", "4c", 0, 0.933, 0.25], ["Te", "8f", 0, 0.3732, 0.545]], "relaxed_in": "r²SCAN+rVV10", "starting_structure": "a calculated one from the Open Quantum Materials Database"}, "values": {"filled_shells": {"Ba 5p": {"electrons_per_atom": 6.0, "centre_eV": -13.66, "lower_mark_eV": -13.9, "upper_mark_eV": -12.9}, "Cu 3d": {"electrons_per_atom": 9.8, "centre_eV": -2.61, "lower_mark_eV": -3.6, "upper_mark_eV": -1.2}, "V 3d": {"electrons_per_atom": 3.8, "centre_eV": -1.41, "lower_mark_eV": -3.5, "upper_mark_eV": -0.4}, "Te 5s": {"electrons_per_atom": 1.8, "centre_eV": -11.12, "lower_mark_eV": -12.1, "upper_mark_eV": -9.1}, "Te 5p": {"electrons_per_atom": 4.9, "centre_eV": -2.75, "lower_mark_eV": -4.6, "upper_mark_eV": -0.8}}, "states_at_the_fermi_level_per_eV_per_atom": 0.46, "mean_states_per_eV_per_atom_in_ranges_from_the_fermi_level": {"−1.5 to 0 eV": 0.79, "−0.3 to 0 eV": 0.36, "0 to 0.3 eV": 0.47, "0 to 1.5 eV": 0.16}, "shares_at_the_fermi_level_percent": {"V 3d": 57, "Te 5p": 30, "Cu 3d": 8, "Ba 5d": 2, "the rest": 3}, "states_at_the_fermi_level_per_eV_per_atom_of_its_element": {"Ba 5d": 0.066, "Cu 3d": 0.21, "V 3d": 1.57, "Te 5s": 0.005, "Te 5p": 0.28}}, "ground_state": {"method": "r²SCAN+rVV10", "program": "our DFT code", "energy_above_hull_meV_per_atom": 54, "magnetic_order": "ferromagnetic", "kind_of_order_is_decided_in_this_method": false}, "notes_on_the_results": {"notes": ["Within 1.5 eV of the Fermi level the density of states, per eV and atom and averaged over about 0.1 eV, is highest (1.13) at −1.00 eV. Unaveraged, it is under 0.002, as in a gap or a very light band, from about +0.52 to +1.02 eV.", "The remaining notes are on the crystal's structure and ground state.", "The magnetic order is undecided, since the lowest states are too close to rank with confidence."]}, "run_times": {"this_property": ["Our DFT code, r²SCAN+rVV10 single point with density of states, 2 runs (12 atoms, 324 k-points, 1,792-point k-mesh for the density of states, spin-polarised): 2.9 to 4.3 min each on 16 vCPUs (Intel Xeon).", "Of these, the runs added for the analysis of the shells (methods run: r²SCAN+rVV10) used 46 vCPU-minutes.", "Of these, the runs added for the analysis of the Fermi level (methods run: r²SCAN+rVV10) used 69 vCPU-minutes.", "A calculation may also rest on runs that weren't added for it."]}}